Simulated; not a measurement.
{"fragment": "BHCl2", "formula": "BHCl2", "face": "Mo(111)", "about": "Part of a network of reactions for the thermal atomic layer deposition of Mo on itself. The slab was cut from the crystal at rev-vdW-DF2's lattice (a = 3.149 Å), and is 9.7 Å thick, with its lowest 50% of atoms held. In rev-vdW-DF2 its surface energy is 8% above that of the lowest face that was tried, (110). In rev-vdW-DF2's tests of this slab with Cl, CO and an adatom, a finer k-mesh than the energies' moved an energy of adsorption by up to 0.03 eV (1.5%), a wider cell (where the site was the same) by 0.010 eV (0.6%), and more held layers by 0.06 eV (3.7%), where the percentages are of those energies' mean size.", "method": "Plane-wave PAW DFT. rev-vdW-DF2 made the structures and vibrations, from starts that learned potentials proposed, and r²SCAN+rVV10, optB88-vdW and RPBE are single points on those structures. optB88-vdW is close kin to rev-vdW-DF2, so their agreement shows little, and RPBE has no dispersion, so it binds large fragments too weakly. A star marks what is adsorbed. Each fragment is alone in its cell on a clean face, where a film that grows is crowded and rough. Energies are electronic, with no zero-point energy unless they say so. The slab is Mo84, with its lowest 42 atoms held, in a cell of 1.20 nm² by 27.5 Å, with a dipole correction. Its k-mesh is 2×2 shifted for structures and 3×3 shifted for energies, which are extrapolated from a Gaussian smearing of 0.2 eV. Each energy had a search for lower electronic states. rev-vdW-DF2's also tested for a magnet, and the other methods have spin only where it found one. Free molecules and solids were relaxed in rev-vdW-DF2 too, in cells and meshes of their own, and each method has one cutoff for them and the slab. Atoms count as bonded within 1.22 times the sum of their covalent radii plus 0.1 Å, and hollows of different stacking aren't told apart. Wavenumbers are with the slab held still, so by the reduced mass the stretch of a bond to one of its atoms is too low, by up to about half where that atom is much the lighter.", "search": "The learned potential PET-MAD relaxed 112 starts, which were made by docking it at random sites. It then tried 64 changes to the lowest. Another learned potential relaxed 144 more starts. DFT relaxed 3 of the proposed structures.", "known_errors": ["Against 9 binding energies of H, O and small molecules on Ru, Rh and Ir, derived from measurements, the mean absolute error was 0.33 eV (29% of the mean size) in rev-vdW-DF2, 0.49 (43%) in r²SCAN+rVV10, 0.33 (29%) in optB88-vdW and 0.29 (25%) in RPBE. In rev-vdW-DF2, all of them were too strong. RPBE's error is mostly that of NH₃ and two alkanes, which it binds too weakly or not at all. In rev-vdW-DF2, 7 differences between them of over 0.2 eV (0.61 on average) were 25% off, and 100% had the right sign. So rev-vdW-DF2 missed our pass mark (0.2 eV and 25%, with differences under 50% off and 85% right in sign). Trends between faces are barely tested. No measured case had a halogen, a precursor or a large ligand, or was on Mo or a compound.", "A random 75 early fragments were searched again, about three times as hard and from another seed. In rev-vdW-DF2 that found a state over 0.1 eV lower (3% of a mean formation energy) in 6 of them, by at most 0.8 eV. The larger ones among them had had about 50 to 65 starts on PET-MAD, where later ones have 112."], "first_starts_that_became_something_else_on_PET-MAD": {"BH* + 2 Cl*": 73, "BHCl* + Cl*": 8}, "adsorption_energy_eV": {"reaction": "BHCl2(g) → BHCl2*", "rev-vdW-DF2": -2.5, "r²SCAN+rVV10": -2.79, "optB88-vdW": -2.5, "RPBE": -1.64, "range": "1.15 eV, 49% of their mean size (0.29 eV without RPBE)", "signs": "agree"}, "formation_energy_eV": {"reaction": "2 HCl(g) + BH3(g) → BHCl2* + 2 H2(g)", "rev-vdW-DF2": -4.29, "r²SCAN+rVV10": -4.56, "optB88-vdW": -4.29, "RPBE": -3.25, "range": "1.31 eV, 32% of their mean size (0.27 eV without RPBE)", "signs": "agree"}, "desorption": {"about": "Whole, by detailed balance with an ideal gas, assuming that every collision sticks with no barrier, on 15 sites a nm². It may react sooner. The adsorbate's atoms vibrate harmonically on a rigid slab, with imaginary modes and those under 50 cm⁻¹ raised to that, which understates the entropy of what is loosely bound.", "°C": [200, 300, 400], "rev-vdW-DF2_zero_point_change_on_adsorbing_eV": -0.01, "free_energy_of_adsorption_at_10_Pa_eV": {"rev-vdW-DF2": [-1.26, -1.0, -0.75], "r²SCAN+rVV10": [-1.54, -1.28, -1.03], "optB88-vdW": [-1.25, -1.0, -0.75], "RPBE": [-0.39, -0.13, 0.12]}, "log10_rate_constant_per_s": {"rev-vdW-DF2": [-9.4, -4.9, -1.8], "r²SCAN+rVV10": [-12.4, -7.4, -3.9], "optB88-vdW": [-9.4, -4.9, -1.7], "RPBE": [-0.2, 2.7, 4.7], "range": [12.2, 10.1, 8.6], "range_without_RPBE": [3.0, 2.5, 2.2]}}, "in_rev-vdW-DF2": {"bonded": "Cl to 1 Mo (×2); B to 2 Mo; H to 1 Mo", "bonds_to_the_slab_Å": {"Cl1–Mo(s)": [2.52], "B2–Mo(s)": [2.26, 2.57], "H3–Mo(s)": [2.04], "Cl4–Mo(s)": [2.53]}, "own_bonds_Å": {"Cl1–B2": 1.96, "B2–H3": 1.27, "B2–Cl4": 1.95}, "bader_charge_e": -0.9, "bader_charges_e": {"Cl1": -0.63, "B2": 0.93, "H3": -0.57, "Cl4": -0.63}, "work_function_eV": {"clean": 4.27, "with_it": 4.44}, "d_band_centre_of_the_bonded_atoms_when_clean_eV": -0.12, "largest_move_of_a_slab_atom_Å": 0.1, "wavenumbers_cm-1": "33 83 87 183 201 229 388 426 515 820 1139 2019", "poses_and_their_eV_above_it_on_the_structures_mesh": [["Cl to 1 Mo (×2); B to 2 Mo; H to 1 Mo", 0.0], ["Cl to 1 Mo", 2.15]], "structure_Å": "Cl1 0.00 0.00 2.38; B2 -0.48 1.66 1.47; H3 -1.65 1.89 1.89; Cl4 0.59 3.03 2.37; Mo(s) 0.73 -0.81 0.10; Mo(s) -0.09 1.61 -0.76; Mo(s) -2.60 2.10 0.09; Mo(s) 1.56 3.56 0.10"}, "run_times": ["a search for a fragment's poses with the learned potential PET-MAD (88 atoms): 621 s on 16 vCPUs (AMD EPYC).", "relaxations with a learned potential, and not DFT (88 atoms): 14 s on one shared H100.", "rev-vdW-DF2 relaxation of a slab, 4 runs (84 to 88 atoms): 71 to 658 s each on 16 vCPUs (AMD EPYC, Intel Xeon).", "rev-vdW-DF2 single point on a slab, with a search for lower electronic states, 3 runs (84 to 88 atoms): 73 to 729 s each on 16 vCPUs (AMD EPYC, Intel Xeon).", "r²SCAN+rVV10 single point on a slab, with a search for lower electronic states, 2 runs (84 to 88 atoms): 220 to 517 s each on 16 vCPUs (AMD EPYC, Intel Xeon).", "optB88-vdW single point on a slab, with a search for lower electronic states, 2 runs (84 to 88 atoms): 70 to 247 s each on 16 vCPUs (AMD EPYC, Intel Xeon).", "RPBE single point on a slab, with a search for lower electronic states, 2 runs (84 to 88 atoms): 80 to 89 s each on 16 vCPUs (AMD EPYC).", "rev-vdW-DF2 force constants of an adsorbate by finite differences in the DFT code (88 atoms): 856 s on 16 vCPUs (AMD EPYC)."]}